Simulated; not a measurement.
{"formula": "MgRhPt2", "space_group": "P4/mmm", "property": "relaxed structure and formation energy", "method": {"name": "r²SCAN", "program": "our DFT code", "known_error": "On alloys and other crystals with few anions or none in our tests, it missed measured formation enthalpies by 0.05 eV per atom and volumes by 1.5% on average. Its competing phases and elements may have used any of our builds. Put on one zero, their energies agreed within 0.13 meV per atom in nine of ten, but about one magnetic run in fifty ended in another state."}, "notes": ["A learned potential took the relaxation's first steps, and DFT finished it. No distortion of lower symmetry was looked for, except any that an order of spins or orbitals brings, so the crystal may be unstable against one.", "The values with spin–orbit coupling rest on a further run, with no atom moved. All the others leave it out. In our tests on six compounds, our DFT code and VASP differed by 0.01 eV per atom on average in the coupling's effect on the formation energy.", "The hull is built from a list of measured and predicted phases of these elements, in the same method. Most of those were relaxed by a learned potential and then loosely by DFT, which in a few left the potential's cell as it was.", "In our tests the cohesive energies of 22 transition metals missed by 0.4 eV per atom on average, and a compound carries its elements' errors in proportion.", "The states at the Fermi level are averaged over about 0.1 eV.", "The formation energy is relative to hcp Mg, fcc Rh and fcc Pt.", "Our list of phases has no other structure of this formula, so none was compared."], "structure": {"cell": {"a": 3.886, "c": 3.931}, "sites": [["Mg", "1a", 0, 0, 0], ["Rh", "1c", 0.5, 0.5, 0], ["Pt", "2e", 0, 0.5, 0.5]], "relaxed_in": "r²SCAN", "before_relaxation": {"source": "a calculated one from the Alexandria database", "space_group": "P4/mmm", "cell": {"a": 3.916, "c": 3.972}, "sites": [["Mg", "1a", 0, 0, 0], ["Rh", "1c", 0.5, 0.5, 0], ["Pt", "2e", 0, 0.5, 0.5]]}}, "values": {"formation_energy_eV_per_atom": -0.513, "energy_above_hull_meV_per_atom": 27, "cohesive_energy_eV_per_atom": 5.14, "band_gap_eV": 0.0, "states_at_fermi_level_per_eV_per_atom": 0.67, "unenhanced_sommerfeld_coefficient_mJ_per_K2_per_mol_of_atoms": 1.58, "density_g_per_cm3": 14.47, "volume_Å3_per_atom": 14.84, "magnetic_order": "none", "formation_energy_with_spin_orbit_eV_per_atom": -0.499, "band_gap_with_spin_orbit_eV": 0.0, "states_at_fermi_level_with_spin_orbit_per_eV_per_atom": 0.65, "dimensions_of_bonding": 3, "is_polar": false, "nearest_neighbours_Å": {"Mg–Rh": 2.75, "Pt–Pt": 2.75}, "neighbours": {"Mg": "4 Rh at 2.75 Å and 8 Pt at 2.76 Å [cuboctahedron]", "Rh": "4 Mg at 2.75 Å and 8 Pt at 2.76 Å [cuboctahedron]", "Pt": "4 Pt at 2.75 Å, 4 Mg at 2.76 Å and 4 Rh at 2.76 Å [cuboctahedron]"}, "shortest_distances_of_other_pairs_Å": {"Mg–Mg": 3.89, "Rh–Rh": 3.89}, "lowest_mixture_of_other_formulas": [{"formula": "MgPt3", "space_group": "Pm-3m", "share_of_atoms": 0.5, "formation_energy_eV_per_atom": -0.625, "structure_is_from": "the Materials Project"}, {"formula": "MgPt", "space_group": "P4/mmm", "share_of_atoms": 0.25, "formation_energy_eV_per_atom": -0.912, "structure_is_by_analogy": true}, {"formula": "Rh", "share_of_atoms": 0.25}], "energy_above_that_mixture_meV_per_atom": 27}, "notes_on_the_results": {"notes": ["No lower state came from starting with parallel or opposed spins."]}, "run_times": {"relaxation_and_ground_state": ["The learned potential PET-MAD, first guess at the structure, which DFT may not use (4 atoms): 11 s on 4 vCPUs (AMD EPYC).", "Our DFT code, r²SCAN single point, 11 runs: from 5 s (4 atoms, 600 k-points, light settings) to 20 s (8 atoms, 384 k-points, spin-polarised, light settings) on 4 vCPUs (Intel Xeon), summing to 1.9 min.", "Our DFT code, r²SCAN relaxation (4 atoms, 588 k-points, 4 steps): 11 s on 4 vCPUs (Intel Xeon).", "Our DFT code, r²SCAN relaxation (4 atoms, 3,528 k-points, 5 steps): 19 s on 16 vCPUs (Intel Xeon).", "Our DFT code, r²SCAN single point with band energies (4 atoms, 686 k-points, bands at 326 k-points): 14 s on 4 vCPUs (Intel Xeon).", "Our DFT code, r²SCAN single point with density of states (4 atoms, 2,662 k-points): 25 s on 4 vCPUs (Intel Xeon).", "Our DFT code, r²SCAN+SOC single point with density of states (4 atoms, 2,662 k-points): 29 s on 16 vCPUs (Intel Xeon).", "Together these used 25 vCPU-minutes."]}}